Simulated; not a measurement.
{"series": "Capture at the levels of Be_Si–Ge_Si in 4H-SiC", "what_changes": "the charge", "about": "These values are gathered from the members' own records, and the series may have further members that aren't given here. A pair of members is compared in the methods that have both. The methods disagree on it if two put it in opposite orders, each by more than any stated margin, and it's otherwise too close to tell if one is within that margin. Signs are counted likewise. A percentage is null where the mean size is within the margin. Agreement between methods doesn't show that they're right.", "quantities": [{"quantity": "the level above the valence band, in eV", "methods_and_checks": ["DFT, in supercells of 120 to 224 sites, with the screened hybrid HSE06, r²SCAN with 1/ε∞ of exact exchange (DD-r²SCAN), the middle-range hybrid HISS and plain r²SCAN. Each has its own band edges and its own curves, along the line between the two charges' minima. A small v is a vacancy. HSE06's levels passed their lab check, missing 55 measured ones, mostly in Si, Ge and GaN, by 0.13 eV on average (10% of the gap), while HISS's and r²SCAN's failed it. HSE06's differences within a host missed by 0.14 eV, nearly their own mean size, its only three in oxides were about 0.4 eV too shallow, and no gate oxide or silicon nitride was checked."], "members": [{"member": "(0/-1)", "note": "It lies on the hexagonal site of Si and the hexagonal site of Si. Its own record has further notes.", "HSE06": 0.36, "DD-r²SCAN": 0.5, "HISS": 0.58, "r²SCAN": 0.17}, {"member": "(-1/-2)", "note": "It lies on the hexagonal site of Si and the hexagonal site of Si. Its own record has further notes.", "HSE06": 1.14, "DD-r²SCAN": 1.32, "HISS": 1.48, "r²SCAN": 0.84}], "agreement": {"margin": 0.03, "all methods": {"on_each_member's_sign": {"disagree": 0}, "on_each_pair's_order": {"disagree": 0}}, "DD-r²SCAN against HSE06": {"on_each_member's_sign": {"disagree": 0}, "on_each_pair's_order": {"disagree": 0}, "mean_difference": 0.16, "mean_absolute_difference_as_percent_of_the_mean_size": 21.3, "mean_absolute_difference_in_changes_between_members_as_percent_of_their_mean_size": 5.1}, "HISS against HSE06": {"on_each_member's_sign": {"disagree": 0}, "on_each_pair's_order": {"disagree": 0}, "mean_difference": 0.28, "mean_absolute_difference_as_percent_of_the_mean_size": 37.3, "mean_absolute_difference_in_changes_between_members_as_percent_of_their_mean_size": 15.4}, "r²SCAN against HSE06": {"on_each_member's_sign": {"disagree": 0}, "on_each_pair's_order": {"disagree": 0}, "mean_difference": -0.245, "mean_absolute_difference_as_percent_of_the_mean_size": 32.7, "mean_absolute_difference_in_changes_between_members_as_percent_of_their_mean_size": 14.1}}}, {"quantity": "the mean of the two charges' relaxation energies, in eV", "methods_and_checks": ["DFT, in supercells of 120 to 224 sites, with the screened hybrid HSE06, r²SCAN with 1/ε∞ of exact exchange (DD-r²SCAN), the middle-range hybrid HISS and plain r²SCAN. Each has its own band edges and its own curves, along the line between the two charges' minima. A small v is a vacancy. These missed their lab check: 20 in HSE06, mostly in GaN, were too large by 0.17 eV on average (53% of their mean), as an offset and not a factor, though changes within a host were good to 28%."], "members": [{"member": "(0/-1)", "note": "It lies on the hexagonal site of Si and the hexagonal site of Si. Its own record has further notes. In HSE06, DD-r²SCAN and HISS Be_Si–Ge_Si(-1) changes its electronic state on the way to the conduction band, probably as its remaining hole hops to the carrier's atom.", "HISS": 0.61}, {"member": "(-1/-2)", "note": "It lies on the hexagonal site of Si and the hexagonal site of Si. Its own record has further notes.", "DD-r²SCAN": 0.64, "HISS": 0.79, "r²SCAN": 0.44}]}, {"quantity": "the classical barrier to capturing an electron, in eV, where the level is in the gap and the curves give one under 2.5", "methods_and_checks": ["DFT, in supercells of 120 to 224 sites, with the screened hybrid HSE06, r²SCAN with 1/ε∞ of exact exchange (DD-r²SCAN), the middle-range hybrid HISS and plain r²SCAN. Each has its own band edges and its own curves, along the line between the two charges' minima. A small v is a vacancy. These missed their lab check: half of 16 in HSE06 were 0.12 to 2.3 eV where the measured activation energy is under 0.09, so a high one doesn't show that the real capture is slow."], "members": [{"member": "(0/-1)", "note": "It lies on the hexagonal site of Si and the hexagonal site of Si. Its own record has further notes. HSE06's is over 2.4. DD-r²SCAN's and HISS's rest on an extended curve. In HSE06, DD-r²SCAN and HISS Be_Si–Ge_Si(-1) changes its electronic state on the way to the conduction band, probably as its remaining hole hops to the carrier's atom."}, {"member": "(-1/-2)", "note": "It lies on the hexagonal site of Si and the hexagonal site of Si. Its own record has further notes."}]}]}